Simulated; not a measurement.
{"material": "Y₅Sn₃ on AlGaSb₂(001)", "family": "metallic compounds on III–V and II–VI semiconductors", "design": {"semiconductor": "AlGaSb2", "face": "(001)", "contact": "Y5Sn3"}, "name": "Y₅Sn₃ on AlGaSb₂(001)", "semiconductor": "AlGaSb2", "semiconductor_face": "(001)", "contact": "Y5Sn3", "contact_structure": "relaxed from COD 1527516", "contact_space_group": "P6_3/mcm", "spin": "none, so any magnetic order is left out", "terminating_element": null, "segregated_element": null, "method": "Periodic cells of alternating semiconductor and contact, each with two interfaces and its own orientation of the contact, which takes the strain. The learned potential PET-MAD chose each cell's endings and arrangement. Our DFT code then relaxed all but the semiconductor's middle in r²SCAN (PAW, 480 eV). A barrier joins r²SCAN's Fermi level to the bulk's HSE06 band edges through the electrostatic potential in that middle, with spin–orbit coupling in the valence edge. It and the interface energy are means of the cell's two interfaces. The interface energy is against the bulk semiconductor and the strained contact, whose strain energy is the learned potential's, at the chemical potentials given, which are in the middle of any range that is left free, and against the pure element for any added atoms. That with no reservoir has each cell at the potentials that favour it least, of those that the two crystals allow with the difference between the two mixed elements held as given. A relaxation has settled once its forces are under 0.12 eV/Å and the next step promises under 0.03 eV, or once they are under 0.35 eV/Å and two steps have gained under 0.03 eV.", "check_against_measurements": {"summary": "This method failed its comparison with measurements on such contacts. Against 47 published barriers of cleanly laid contacts on III–V crystals, nearly all pure metals and two on an antimony-covered face, it was 0.30 eV off (root mean square), and 0.19 eV too low on average. The difference between two contacts on one crystal was 0.22 eV off, which is worse than the 0.17 eV of predicting none, though the difference between two semiconductors under one metal did beat that. These compounds, the ordered alloys and interface energies are unchecked. So these values are this method's, and aren't known to be a real contact's.", "properties": {}}, "notes": ["every interface is clean and at 0 K; the search lets the outer 3 to 4 Å of each crystal mix, which for a reactive metal can take up most or all of the contact, as that may be only 11 Å thick", "the search is short and can miss the lowest arrangement, and the barriers have no image lowering or band bending", "the k-mesh is shifted to leave out the zone's centre, so states at a band's very edge aren't sampled; a negative barrier means that the Fermi level lies in the band, and its size is rough", "VASP supplied the band edges' small steps from the k-mesh to the true extrema, and the spin–orbit shift", "the two mixed elements' chemical potentials differ as the energies of formation of AlSb and GaSb do, or as nearly as the contact allows", "AlGaSb₂ is an ordered crystal, which stands for the alloy with equal parts", "a parent compound's calculated gap is 0.2 to 0.4 eV too narrow, so this crystal's is probably narrower than the real alloy's"], "caution": "Some of these results are doubtful; see the notes after them.", "electron_barrier_eV": 0.39, "hole_barrier_eV": 0.46, "hse06_band_gap_eV": 0.85, "interface_energy_J_per_m2": -0.27, "interface_energy_with_no_reservoir_J_per_m2": 0.49, "values_are": "means over the cells", "cells_without_a_result": 0, "barrier_standard_error_eV": 0.1, "barrier_standard_error_is": "from the 0.14 eV by which such a contact's cells usually scatter", "chemical_potentials_against_the_elements_eV": {"Al": -0.3, "Ga": -0.23, "Sb": -0.23, "Y": -0.75, "Sn": -1.25}, "cells": [{"contact_face": "(10-10)", "contact_strains_percent": [-0.8, -2.7], "area_angstrom2": 114.0, "formula": "Al23Ga24Sb54Sn16Y38", "electron_barrier_eV": 0.46, "hole_barrier_eV": 0.39, "interface_energy_J_per_m2": -0.25, "rough_electron_barriers_at_the_semiconductors_upper_and_lower_faces_from_the_field_in_its_middle_eV": [0.57, 0.35], "k_mesh": [4, 2, 1], "largest_force_eV_per_angstrom": 0.086, "relaxation_settled": true, "thickest_mixed_layer_angstrom": 3.5, "contact_atoms": 54, "contact_atoms_over_3.6_angstrom_from_the_semiconductors": 26, "structure_from_the_learned_potential": {"lattice_angstrom": [[8.716, 0.0, 0.0], [0.0, 13.075, 0.0], [3.745, 3.106, 39.165]], "species": ["Y", "Y", "Y", "Y", "Sn", "Sn", "Sn", "Sn", "Y", "Y", "Y", "Y", "Y", "Sb", "Y", "Y", "Sb", "Sb", "Sb", "Y", "Al", "Al", "Al", "Al", "Al", "Sb", "Sb", "Sb", "Sb", "Sb", "Sb", "Ga", "Ga", "Ga", "Ga", "Ga", "Ga", "Sb", "Sb", "Sb", "Sb", "Sb", "Sb", "Al", "Al", "Al", "Al", "Al", "Al", "Sb", "Sb", "Sb", "Sb", "Sb", "Sb", "Ga", "Ga", "Ga", "Ga", "Ga", "Ga", "Sb", "Sb", "Sb", "Sb", "Sb", "Sb", "Al", "Al", "Al", "Al", "Al", "Al", "Sb", "Sb", "Sb", "Sb", "Sb", "Sb", "Ga", "Ga", "Ga", "Ga", "Ga", "Ga", "Sb", "Sb", "Sb", "Sb", "Sb", "Sb", "Al", "Al", "Al", "Al", "Al", "Al", "Sb", "Sb", "Sb", "Sb", "Sb", "Sb", "Ga", "Ga", "Ga", "Ga", "Ga", "Ga", "Y", "Sb", "Sb", "Sb", "Y", "Sb", "Y", "Sb", "Y", "Y", "Y", "Sb", "Sb", "Y", "Y", "Sb", "Y", "Sn", "Sn", "Y", "Sn", "Sn", "Y", "Y", "Y", "Y", "Y", "Y", "Y", "Y", "Sn", "Sn", "Sn", "Sn", "Sn", "Sn", "Sn", "Sn", "Y", "Y", "Y", "Y", "Y", "Y", "Y", "Y"], "cartesian_positions_angstrom": [[2.387, 2.102, -15.445], [6.715, 11.941, -15.346], [6.701, 5.349, -15.341], [2.566, 8.641, -15.331], [8.097, 8.687, -15.294], [1.153, 5.324, -15.283], [1.176, 11.905, -15.279], [7.887, 2.145, -14.99], [3.584, 5.369, -13.465], [3.585, 11.939, -13.429], [5.731, 8.68, -13.389], [0.25, 7.009, -12.732], [0.306, 10.296, -12.614], [3.141, 2.186, -12.625], [0.518, 0.469, -12.54], [0.532, 3.783, -12.396], [6.445, 12.071, -12.358], [6.432, 5.275, -12.328], [2.893, 8.558, -12.282], [6.067, 2.135, -12.09], [2.338, 6.228, -10.721], [2.166, 11.86, -10.597], [6.475, 7.349, -10.51], [6.388, 10.094, -10.482], [2.226, 1.456, -10.112], [8.404, 2.216, -9.569], [0.056, 6.641, -9.281], [8.698, 10.838, -9.297], [4.601, 2.129, -9.222], [4.246, 10.913, -9.149], [4.39, 6.493, -9.071], [-0.055, 0.047, -7.799], [8.684, 4.348, -7.797], [8.763, 8.754, -7.656], [4.408, 0.022, -7.646], [4.377, 4.246, -7.652], [4.299, 8.722, -7.646], [6.537, 13.075, -6.152], [6.537, 4.358, -6.152], [6.537, 8.716, -6.152], [2.179, 0.0, -6.152], [2.179, 4.358, -6.152], [2.179, 8.716, -6.152], [6.537, 10.896, -4.608], [6.537, 2.179, -4.608], [6.537, 6.537, -4.608], [2.179, 10.896, -4.608], [2.179, 2.179, -4.608], [2.179, 6.537, -4.608], [0.0, 10.896, -3.064], [8.716, 2.179, -3.064], [8.716, 6.537, -3.064], [4.358, 10.896, -3.064], [4.358, 2.179, -3.064], [4.358, 6.537, -3.064], [0.0, 0.0, -1.532], [8.716, 4.358, -1.532], [8.716, 8.716, -1.532], [4.358, 0.0, -1.532], [4.358, 4.358, -1.532], [4.358, 8.716, -1.532], [6.537, 13.075, 0.0], [6.537, 4.358, 0.0], [6.537, 8.716, 0.0], [2.179, 0.0, 0.0], [2.179, 4.358, 0.0], [2.179, 8.716, 0.0], [6.537, 10.896, 1.544], [6.537, 2.179, 1.544], [6.537, 6.537, 1.544], [2.179, 10.896, 1.544], [2.179, 2.179, 1.544], [2.179, 6.537, 1.544], [0.0, 10.896, 3.088], [8.716, 2.179, 3.088], [8.716, 6.537, 3.088], [4.358, 10.896, 3.088], [4.358, 2.179, 3.088], [4.358, 6.537, 3.088], [0.0, 0.0, 4.62], [8.716, 4.358, 4.62], [8.716, 8.716, 4.62], [4.358, 0.0, 4.62], [4.358, 4.358, 4.62], [4.358, 8.716, 4.62], [6.537, 13.075, 6.152], [6.537, 4.358, 6.152], [6.537, 8.716, 6.152], [2.179, 0.0, 6.152], [2.179, 4.358, 6.152], [2.179, 8.716, 6.152], [6.412, 10.899, 7.813], [6.519, 2.176, 7.646], [6.621, 6.557, 7.708], [2.079, 10.888, 7.708], [2.233, 2.192, 7.636], [2.134, 6.511, 7.664], [0.042, 2.107, 9.075], [4.361, 6.686, 9.105], [4.387, 2.15, 9.196], [0.065, 6.47, 9.354], [-0.069, 10.679, 9.373], [4.13, 11.045, 9.384], [0.578, 12.996, 10.49], [4.755, 4.517, 10.524], [3.487, 8.742, 10.592], [0.379, 4.166, 10.686], [0.863, 8.484, 10.976], [3.198, 13.03, 11.088], [4.956, 2.173, 12.19], [2.582, 4.206, 12.333], [7.247, 0.145, 12.476], [5.331, 8.856, 12.662], [8.051, 10.207, 12.926], [7.707, 3.788, 12.957], [1.36, 1.293, 13.097], [2.049, 11.282, 13.109], [5.418, 5.805, 13.166], [2.414, 8.338, 13.556], [4.913, 11.75, 13.676], [8.321, 6.878, 13.907], [3.902, 1.075, 15.241], [1.453, 4.592, 15.198], [6.74, 2.027, 15.371], [3.666, 6.533, 15.648], [5.96, 8.482, 15.85], [7.366, 11.434, 15.957], [0.38, 8.922, 16.03], [1.865, 11.765, 16.038], [7.288, 5.246, 16.165], [0.778, 1.711, 16.197], [2.818, 8.484, 17.926], [2.987, 1.953, 18.086], [5.063, 11.836, 17.849], [5.027, 5.228, 18.023], [8.27, 10.109, 18.76], [8.387, 3.571, 18.501], [8.326, 0.276, 18.606], [8.325, 6.867, 18.626], [5.623, 8.462, 19.038], [5.777, 1.976, 19.048], [2.301, 11.731, 19.1], [2.224, 5.204, 19.133], [6.636, 11.782, 20.785], [6.658, 5.202, 20.748], [1.322, 8.48, 20.795], [1.324, 1.947, 20.786], [4.021, 0.326, 21.222], [3.921, 6.831, 21.242], [4.012, 10.11, 21.261], [3.958, 3.594, 21.283], [7.246, 8.458, 21.948], [7.277, 1.952, 21.954], [0.714, 11.762, 21.99], [0.697, 5.198, 22.038]]}, "structure_relaxed_in_r2scan": {"lattice_angstrom": [[8.716, 0.0, 0.0], [0.0, 13.075, 0.0], [3.758, 3.105, 39.177]], "species": ["Y", "Y", "Y", "Y", "Sn", "Sn", "Sn", "Sn", "Y", "Y", "Y", "Y", "Y", "Sb", "Y", "Y", "Sb", "Sb", "Sb", "Y", "Al", "Al", "Al", "Al", "Al", "Sb", "Sb", "Sb", "Sb", "Sb", "Sb", "Ga", "Ga", "Ga", "Ga", "Ga", "Ga", "Sb", "Sb", "Sb", "Sb", "Sb", "Sb", "Al", "Al", "Al", "Al", "Al", "Al", "Sb", "Sb", "Sb", "Sb", "Sb", "Sb", "Ga", "Ga", "Ga", "Ga", "Ga", "Ga", "Sb", "Sb", "Sb", "Sb", "Sb", "Sb", "Al", "Al", "Al", "Al", "Al", "Al", "Sb", "Sb", "Sb", "Sb", "Sb", "Sb", "Ga", "Ga", "Ga", "Ga", "Ga", "Ga", "Sb", "Sb", "Sb", "Sb", "Sb", "Sb", "Al", "Al", "Al", "Al", "Al", "Al", "Sb", "Sb", "Sb", "Sb", "Sb", "Sb", "Ga", "Ga", "Ga", "Ga", "Ga", "Ga", "Y", "Sb", "Sb", "Sb", "Y", "Sb", "Y", "Sb", "Y", "Y", "Y", "Sb", "Sb", "Y", "Y", "Sb", "Y", "Sn", "Sn", "Y", "Sn", "Sn", "Y", "Y", "Y", "Y", "Y", "Y", "Y", "Y", "Sn", "Sn", "Sn", "Sn", "Sn", "Sn", "Sn", "Sn", "Y", "Y", "Y", "Y", "Y", "Y", "Y", "Y"], "cartesian_positions_angstrom": [[2.468, 2.106, -15.446], [6.683, 11.928, -15.384], [6.668, 5.346, -15.377], [2.562, 8.644, -15.343], [8.091, 8.695, -15.306], [1.14, 5.317, -15.306], [1.16, 11.876, -15.291], [7.93, 2.132, -15.056], [3.577, 5.369, -13.483], [3.579, 11.943, -13.439], [5.756, 8.658, -13.341], [0.273, 7.009, -12.774], [0.293, 10.278, -12.622], [3.146, 2.193, -12.608], [0.545, 0.483, -12.594], [0.524, 3.761, -12.485], [6.456, 12.044, -12.386], [6.439, 5.314, -12.36], [2.913, 8.582, -12.31], [6.074, 2.14, -12.09], [2.341, 6.265, -10.725], [2.141, 11.807, -10.605], [6.522, 7.371, -10.538], [6.395, 10.095, -10.496], [2.225, 1.418, -10.139], [8.402, 2.21, -9.588], [0.073, 6.638, -9.27], [8.695, 10.832, -9.261], [4.584, 2.146, -9.21], [4.252, 10.938, -9.15], [4.42, 6.502, -9.093], [-0.063, 0.051, -7.791], [8.688, 4.339, -7.798], [8.76, 8.737, -7.641], [4.404, 0.035, -7.635], [4.373, 4.272, -7.646], [4.296, 8.729, -7.658], [6.537, 13.075, -6.152], [6.537, 4.358, -6.152], [6.537, 8.716, -6.152], [2.179, 0.0, -6.152], [2.179, 4.358, -6.152], [2.179, 8.716, -6.152], [6.537, 10.896, -4.608], [6.537, 2.179, -4.608], [6.537, 6.537, -4.608], [2.179, 10.896, -4.608], [2.179, 2.179, -4.608], [2.179, 6.537, -4.608], [0.0, 10.896, -3.064], [8.716, 2.179, -3.064], [8.716, 6.537, -3.064], [4.358, 10.896, -3.064], [4.358, 2.179, -3.064], [4.358, 6.537, -3.064], [0.0, 0.0, -1.532], [8.716, 4.358, -1.532], [8.716, 8.716, -1.532], [4.358, 0.0, -1.532], [4.358, 4.358, -1.532], [4.358, 8.716, -1.532], [6.537, 13.075, 0.0], [6.537, 4.358, 0.0], [6.537, 8.716, 0.0], [2.179, 0.0, 0.0], [2.179, 4.358, 0.0], [2.179, 8.716, 0.0], [6.537, 10.896, 1.544], [6.537, 2.179, 1.544], [6.537, 6.537, 1.544], [2.179, 10.896, 1.544], [2.179, 2.179, 1.544], [2.179, 6.537, 1.544], [0.0, 10.896, 3.088], [8.716, 2.179, 3.088], [8.716, 6.537, 3.088], [4.358, 10.896, 3.088], [4.358, 2.179, 3.088], [4.358, 6.537, 3.088], [0.0, 0.0, 4.62], [8.716, 4.358, 4.62], [8.716, 8.716, 4.62], [4.358, 0.0, 4.62], [4.358, 4.358, 4.62], [4.358, 8.716, 4.62], [6.537, 13.075, 6.152], [6.537, 4.358, 6.152], [6.537, 8.716, 6.152], [2.179, 0.0, 6.152], [2.179, 4.358, 6.152], [2.179, 8.716, 6.152], [6.429, 10.902, 7.812], [6.545, 2.186, 7.655], [6.609, 6.554, 7.73], [2.081, 10.889, 7.698], [2.252, 2.193, 7.643], [2.149, 6.509, 7.681], [0.059, 2.126, 9.083], [4.357, 6.676, 9.154], [4.407, 2.165, 9.204], [0.07, 6.49, 9.377], [-0.053, 10.68, 9.363], [4.138, 11.054, 9.358], [0.586, 12.999, 10.496], [4.805, 4.511, 10.567], [3.509, 8.784, 10.617], [0.394, 4.181, 10.718], [0.887, 8.524, 10.99], [3.211, 13.02, 11.064], [4.988, 2.111, 12.194], [2.597, 4.174, 12.346], [7.236, 0.107, 12.451], [5.344, 8.792, 12.653], [8.038, 10.221, 12.976], [7.7, 3.756, 12.964], [1.378, 1.284, 13.093], [2.035, 11.304, 13.068], [5.387, 5.774, 13.281], [2.439, 8.403, 13.607], [4.906, 11.688, 13.761], [8.332, 6.837, 13.871], [3.918, 1.027, 15.267], [1.425, 4.589, 15.185], [6.723, 2.072, 15.387], [3.594, 6.547, 15.684], [5.933, 8.493, 15.883], [7.399, 11.418, 15.966], [0.341, 8.904, 16.028], [1.87, 11.749, 16.014], [7.264, 5.296, 16.14], [0.765, 1.692, 16.19], [2.843, 8.542, 17.9], [2.997, 1.941, 18.067], [5.045, 11.773, 17.826], [4.996, 5.247, 18.023], [8.278, 10.099, 18.762], [8.393, 3.565, 18.478], [8.314, 0.262, 18.596], [8.332, 6.86, 18.631], [5.619, 8.466, 19.069], [5.771, 1.984, 19.014], [2.29, 11.728, 19.104], [2.227, 5.199, 19.138], [6.635, 11.762, 20.793], [6.648, 5.187, 20.741], [1.329, 8.492, 20.786], [1.326, 1.938, 20.774], [4.022, 0.314, 21.2], [3.91, 6.823, 21.253], [3.992, 10.116, 21.289], [3.95, 3.593, 21.32], [7.242, 8.446, 21.93], [7.262, 1.973, 21.923], [0.731, 11.75, 21.974], [0.684, 5.19, 22.066]]}}, {"contact_face": "(10-10)", "contact_strains_percent": [3.2, -6.5], "area_angstrom2": 114.0, "formula": "Al24Ga24Sb55Sn16Y40", "electron_barrier_eV": 0.32, "hole_barrier_eV": 0.53, "interface_energy_J_per_m2": -0.3, "k_mesh": [4, 2, 1], "largest_force_eV_per_angstrom": 0.044, "relaxation_settled": true, "thickest_mixed_layer_angstrom": 4.7, "contact_atoms": 56, "contact_atoms_over_3.6_angstrom_from_the_semiconductors": 28, "structure_from_the_learned_potential": {"lattice_angstrom": [[4.358, 4.358, 0.0], [-13.075, 13.075, 0.0], [3.064, -4.026, 39.809]], "species": ["Y", "Sn", "Y", "Sn", "Y", "Y", "Sn", "Sn", "Y", "Y", "Y", "Y", "Y", "Y", "Y", "Sb", "Sb", "Sb", "Sb", "Y", "Al", "Sb", "Sb", "Al", "Al", "Al", "Al", "Al", "Y", "Sb", "Sb", "Sb", "Sb", "Sb", "Sb", "Ga", "Ga", "Ga", "Ga", "Ga", "Ga", "Sb", "Sb", "Sb", "Sb", "Sb", "Sb", "Al", "Al", "Al", "Al", "Al", "Al", "Sb", "Sb", "Sb", "Sb", "Sb", "Sb", "Ga", "Ga", "Ga", "Ga", "Ga", "Ga", "Sb", "Sb", "Sb", "Sb", "Sb", "Sb", "Al", "Al", "Al", "Al", "Al", "Al", "Sb", "Sb", "Sb", "Sb", "Sb", "Sb", "Ga", "Ga", "Ga", "Ga", "Ga", "Ga", "Sb", "Sb", "Sb", "Sb", "Sb", "Sb", "Al", "Al", "Al", "Al", "Al", "Al", "Sb", "Sb", "Sb", "Sb", "Sb", "Sb", "Ga", "Ga", "Y", "Ga", "Ga", "Ga", "Ga", "Sb", "Y", "Y", "Sb", "Sb", "Sb", "Y", "Sb", "Y", "Sb", "Y", "Y", "Sb", "Y", "Y", "Y", "Y", "Sn", "Sn", "Sn", "Sn", "Y", "Y", "Y", "Y", "Y", "Y", "Y", "Y", "Sn", "Sn", "Sn", "Sn", "Sn", "Sn", "Sn", "Sn", "Y", "Y", "Y", "Y", "Y", "Y", "Y", "Y"], "cartesian_positions_angstrom": [[-9.658, 10.318, -16.266], [-8.389, 13.372, -16.228], [2.282, 2.698, -16.091], [-12.046, 12.745, -16.138], [-4.307, 9.184, -16.092], [-3.155, 3.697, -16.007], [-5.523, 6.155, -16.022], [-1.935, 6.695, -15.981], [-6.598, 11.635, -14.362], [-0.741, 1.354, -14.064], [-7.269, 7.75, -13.967], [-0.316, 5.26, -13.688], [-7.935, 15.192, -13.7], [-1.639, 8.599, -13.604], [-10.111, 13.015, -13.5], [-9.188, 10.041, -13.376], [1.907, 3.093, -13.128], [-4.713, 9.492, -13.064], [-2.867, 3.503, -12.97], [-3.933, 6.472, -12.946], [-4.896, 12.035, -11.624], [-7.571, 12.821, -11.653], [-12.47, 13.028, -11.575], [-2.113, 10.158, -11.087], [2.494, 6.217, -10.936], [-1.843, 7.31, -10.905], [-6.63, 15.17, -10.717], [-10.891, 15.043, -10.634], [-6.487, 8.922, -10.438], [-4.191, 6.595, -9.507], [0.206, 6.521, -9.378], [-4.174, 10.854, -9.267], [-8.673, 10.856, -9.327], [0.02, 2.375, -9.114], [-8.743, 15.223, -9.04], [-4.386, 13.096, -7.683], [-8.73, 12.974, -7.653], [0.06, 8.742, -7.819], [-4.334, 8.622, -7.708], [-0.023, 0.09, -7.676], [-0.011, 4.528, -7.633], [-6.537, 13.075, -6.152], [-10.896, 13.075, -6.152], [-2.179, 8.716, -6.152], [-6.537, 8.716, -6.152], [2.179, 4.358, -6.152], [-2.179, 4.358, -6.152], [-6.537, 10.896, -4.608], [-6.537, 15.254, -4.608], [-2.179, 6.537, -4.608], [-2.179, 10.896, -4.608], [2.179, 2.179, -4.608], [2.179, 6.537, -4.608], [-4.358, 10.896, -3.064], [-8.716, 10.896, -3.064], [0.0, 6.537, -3.064], [-4.358, 6.537, -3.064], [-8.716, 15.254, -3.064], [0.0, 2.179, -3.064], [-4.358, 13.075, -1.532], [-8.716, 13.075, -1.532], [0.0, 8.716, -1.532], [-4.358, 8.716, -1.532], [0.0, 0.0, -1.532], [0.0, 4.358, -1.532], [-6.537, 13.075, 0.0], [-10.896, 13.075, 0.0], [-2.179, 8.716, 0.0], [-6.537, 8.716, 0.0], [2.179, 4.358, 0.0], [-2.179, 4.358, 0.0], [-6.537, 10.896, 1.544], [-6.537, 15.254, 1.544], [-2.179, 6.537, 1.544], [-2.179, 10.896, 1.544], [2.179, 2.179, 1.544], [2.179, 6.537, 1.544], [-4.358, 10.896, 3.088], [-8.716, 10.896, 3.088], [0.0, 6.537, 3.088], [-4.358, 6.537, 3.088], [-8.716, 15.254, 3.088], [0.0, 2.179, 3.088], [-4.358, 13.075, 4.62], [-8.716, 13.075, 4.62], [0.0, 8.716, 4.62], [-4.358, 8.716, 4.62], [0.0, 0.0, 4.62], [0.0, 4.358, 4.62], [-6.537, 13.075, 6.152], [-10.896, 13.075, 6.152], [-2.179, 8.716, 6.152], [-6.537, 8.716, 6.152], [2.179, 4.358, 6.152], [-2.179, 4.358, 6.152], [-6.671, 10.904, 7.71], [-6.646, 15.225, 7.773], [-2.212, 6.545, 7.619], [-2.218, 10.903, 7.637], [2.09, 2.171, 7.756], [2.218, 6.54, 7.635], [-0.008, 6.473, 9.096], [-4.371, 6.546, 9.123], [-4.388, 10.845, 9.14], [-8.805, 10.804, 9.385], [-0.103, 2.289, 9.416], [-8.822, 15.25, 9.436], [-3.722, 4.275, 10.402], [-3.742, 8.692, 10.513], [1.961, 4.581, 10.611], [-9.891, 12.972, 10.715], [-8.234, 8.462, 10.794], [-12.383, 13.161, 11.006], [-1.16, 4.561, 11.062], [-1.65, 8.386, 12.079], [-8.185, 14.762, 12.706], [-7.906, 10.592, 12.694], [-5.863, 12.785, 12.812], [-5.146, 8.652, 12.78], [1.924, 2.666, 12.942], [-3.639, 5.823, 12.939], [-2.588, 2.563, 13.028], [-3.144, 11.045, 13.398], [-10.281, 12.474, 13.647], [-0.472, 0.604, 13.9], [-0.168, 4.52, 13.938], [-7.225, 9.083, 15.41], [-5.751, 14.05, 15.711], [-4.304, 8.259, 15.754], [-10.84, 14.954, 15.889], [1.027, 7.445, 15.884], [-1.329, 9.715, 15.819], [-1.985, 6.039, 15.879], [-8.615, 12.631, 16.054], [-8.001, 16.273, 16.096], [-0.313, 4.324, 17.808], [-6.949, 10.875, 17.856], [3.42, 4.943, 17.87], [-3.063, 11.435, 17.715], [-8.293, 14.441, 18.587], [-1.694, 7.892, 18.445], [-10.469, 12.249, 18.564], [-3.889, 5.72, 18.466], [1.376, 6.972, 18.94], [-5.201, 13.509, 18.841], [1.707, 2.286, 18.968], [-4.792, 8.819, 18.823], [-8.466, 16.775, 20.777], [-1.882, 10.244, 20.581], [-1.537, 5.536, 20.684], [-8.114, 12.091, 20.722], [1.528, 4.607, 21.228], [-4.997, 11.199, 21.035], [-0.648, 2.432, 21.134], [-7.175, 9.001, 20.99], [-10.165, 14.106, 21.929], [-3.605, 7.62, 21.693], [0.147, 8.2, 21.854], [-6.389, 14.729, 21.81]]}, "structure_relaxed_in_r2scan": {"lattice_angstrom": [[4.358, 4.358, 0.0], [-13.075, 13.075, 0.0], [3.084, -4.058, 39.769]], "species": ["Y", "Sn", "Y", "Sn", "Y", "Y", "Sn", "Sn", "Y", "Y", "Y", "Y", "Y", "Y", "Y", "Sb", "Sb", "Sb", "Sb", "Y", "Al", "Sb", "Sb", "Al", "Al", "Al", "Al", "Al", "Y", "Sb", "Sb", "Sb", "Sb", "Sb", "Sb", "Ga", "Ga", "Ga", "Ga", "Ga", "Ga", "Sb", "Sb", "Sb", "Sb", "Sb", "Sb", "Al", "Al", "Al", "Al", "Al", "Al", "Sb", "Sb", "Sb", "Sb", "Sb", "Sb", "Ga", "Ga", "Ga", "Ga", "Ga", "Ga", "Sb", "Sb", "Sb", "Sb", "Sb", "Sb", "Al", "Al", "Al", "Al", "Al", "Al", "Sb", "Sb", "Sb", "Sb", "Sb", "Sb", "Ga", "Ga", "Ga", "Ga", "Ga", "Ga", "Sb", "Sb", "Sb", "Sb", "Sb", "Sb", "Al", "Al", "Al", "Al", "Al", "Al", "Sb", "Sb", "Sb", "Sb", "Sb", "Sb", "Ga", "Ga", "Y", "Ga", "Ga", "Ga", "Ga", "Sb", "Y", "Y", "Sb", "Sb", "Sb", "Y", "Sb", "Y", "Sb", "Y", "Y", "Sb", "Y", "Y", "Y", "Y", "Sn", "Sn", "Sn", "Sn", "Y", "Y", "Y", "Y", "Y", "Y", "Y", "Y", "Sn", "Sn", "Sn", "Sn", "Sn", "Sn", "Sn", "Sn", "Y", "Y", "Y", "Y", "Y", "Y", "Y", "Y"], "cartesian_positions_angstrom": [[-9.619, 10.352, -16.278], [-8.443, 13.406, -16.228], [2.268, 2.747, -16.096], [-11.962, 12.77, -16.166], [-4.321, 9.217, -16.1], [-3.113, 3.707, -16.015], [-5.46, 6.17, -15.989], [-1.999, 6.739, -15.987], [-6.6, 11.655, -14.401], [-0.728, 1.388, -14.11], [-7.271, 7.787, -13.978], [-0.24, 5.21, -13.86], [-7.921, 15.244, -13.767], [-1.632, 8.604, -13.619], [-10.081, 13.057, -13.459], [-9.217, 10.075, -13.388], [2.002, 3.095, -13.13], [-4.68, 9.527, -13.059], [-2.877, 3.527, -12.994], [-3.924, 6.476, -12.903], [-4.912, 12.091, -11.638], [-7.593, 12.854, -11.681], [-12.494, 13.033, -11.614], [-2.132, 10.18, -11.123], [2.428, 6.242, -10.948], [-1.814, 7.311, -10.909], [-6.613, 15.174, -10.753], [-10.87, 15.029, -10.666], [-6.391, 8.904, -10.363], [-4.18, 6.584, -9.497], [0.204, 6.535, -9.34], [-4.149, 10.897, -9.29], [-8.657, 10.833, -9.339], [0.019, 2.342, -9.145], [-8.72, 15.206, -9.051], [-4.376, 13.142, -7.658], [-8.727, 12.965, -7.66], [0.056, 8.746, -7.796], [-4.333, 8.649, -7.71], [-0.019, 0.062, -7.671], [-0.009, 4.486, -7.643], [-6.537, 13.075, -6.152], [-10.896, 13.075, -6.152], [-2.179, 8.716, -6.152], [-6.537, 8.716, -6.152], [2.179, 4.358, -6.152], [-2.179, 4.358, -6.152], [-6.537, 10.896, -4.608], [-6.537, 15.254, -4.608], [-2.179, 6.537, -4.608], [-2.179, 10.896, -4.608], [2.179, 2.179, -4.608], [2.179, 6.537, -4.608], [-4.358, 10.896, -3.064], [-8.716, 10.896, -3.064], [0.0, 6.537, -3.064], [-4.358, 6.537, -3.064], [-8.716, 15.254, -3.064], [0.0, 2.179, -3.064], [-4.358, 13.075, -1.532], [-8.716, 13.075, -1.532], [0.0, 8.716, -1.532], [-4.358, 8.716, -1.532], [0.0, 0.0, -1.532], [0.0, 4.358, -1.532], [-6.537, 13.075, 0.0], [-10.896, 13.075, 0.0], [-2.179, 8.716, 0.0], [-6.537, 8.716, 0.0], [2.179, 4.358, 0.0], [-2.179, 4.358, 0.0], [-6.537, 10.896, 1.544], [-6.537, 15.254, 1.544], [-2.179, 6.537, 1.544], [-2.179, 10.896, 1.544], [2.179, 2.179, 1.544], [2.179, 6.537, 1.544], [-4.358, 10.896, 3.088], [-8.716, 10.896, 3.088], [0.0, 6.537, 3.088], [-4.358, 6.537, 3.088], [-8.716, 15.254, 3.088], [0.0, 2.179, 3.088], [-4.358, 13.075, 4.62], [-8.716, 13.075, 4.62], [0.0, 8.716, 4.62], [-4.358, 8.716, 4.62], [0.0, 0.0, 4.62], [0.0, 4.358, 4.62], [-6.537, 13.075, 6.152], [-10.896, 13.075, 6.152], [-2.179, 8.716, 6.152], [-6.537, 8.716, 6.152], [2.179, 4.358, 6.152], [-2.179, 4.358, 6.152], [-6.68, 10.904, 7.706], [-6.651, 15.228, 7.789], [-2.22, 6.545, 7.641], [-2.211, 10.906, 7.642], [2.108, 2.177, 7.768], [2.201, 6.536, 7.647], [-0.014, 6.486, 9.116], [-4.385, 6.531, 9.144], [-4.415, 10.844, 9.104], [-8.812, 10.829, 9.386], [-0.093, 2.316, 9.413], [-8.832, 15.303, 9.477], [-3.682, 4.274, 10.454], [-3.775, 8.701, 10.494], [1.934, 4.66, 10.677], [-9.885, 12.997, 10.706], [-8.294, 8.453, 10.75], [-12.376, 13.312, 11.147], [-1.14, 4.519, 11.089], [-1.668, 8.443, 12.027], [-8.16, 14.897, 12.708], [-7.8, 10.53, 12.637], [-5.872, 12.809, 12.796], [-5.076, 8.688, 12.829], [1.899, 2.582, 12.862], [-3.623, 5.805, 13.006], [-2.668, 2.523, 12.981], [-3.106, 11.107, 13.39], [-10.147, 12.445, 13.634], [-0.592, 0.61, 14.004], [-0.149, 4.397, 14.04], [-7.182, 9.088, 15.419], [-5.69, 14.068, 15.682], [-4.254, 8.248, 15.77], [-10.89, 14.987, 15.882], [1.128, 7.32, 15.89], [-1.248, 9.697, 15.804], [-1.988, 6.015, 15.87], [-8.58, 12.676, 16.08], [-7.966, 16.206, 16.05], [-0.262, 4.294, 17.796], [-6.908, 10.881, 17.855], [3.434, 4.954, 17.835], [-3.001, 11.448, 17.714], [-8.272, 14.445, 18.613], [-1.647, 7.878, 18.367], [-10.448, 12.26, 18.509], [-3.855, 5.702, 18.453], [1.363, 6.98, 19.004], [-5.177, 13.527, 18.848], [1.765, 2.259, 19.023], [-4.737, 8.819, 18.833], [-8.462, 16.807, 20.706], [-1.885, 10.247, 20.515], [-1.479, 5.524, 20.607], [-8.062, 12.074, 20.658], [1.552, 4.607, 21.246], [-4.964, 11.201, 21.047], [-0.63, 2.438, 21.094], [-7.143, 9.004, 20.908], [-10.125, 14.1, 21.901], [-3.564, 7.608, 21.646], [0.159, 8.207, 21.838], [-6.366, 14.745, 21.781]]}}], "notes_on_the_results": {"notes": ["in cells 1 and 2 the two interfaces together are rich in the semiconductor's anions, as the search could choose among a face's endings and add atoms; a real contact with fewer to draw on could have another barrier", "in all of its cells the two crystals have mixed, so the interface isn't abrupt: the barrier there is that of the mixed layer found, and not of the contact's own crystal and face, and the interface energy includes the heat of that reaction, as far as this thin cell and short search let it go", "the search could add or remove atoms at the chemical potentials given, as if from a reservoir, and the interface energy includes what that gained; had the two crystals been their only source, with pure elements left over or the alloy's proportions shifted, the same cells would give 0.49 J/m², or less if those elements reacted in turn", "along (001) this ordered alloy is a stack of pure planes, and the search tried only three of each face's four endings, so which parent compound's layer meets the contact, and a surplus of up to a plane, may come from that limit or from only a slight preference"]}, "run_times": ["structure search with the learned potential PET-MAD, 2 runs (155 to 159 atoms): 893 to 926 s each on 16 vCPUs (AMD EPYC).", "r²SCAN relaxation in our DFT code (155 atoms): 239 s on 16 vCPUs (AMD EPYC).", "r²SCAN single point in our DFT code (155 atoms): 271 s on 60 vCPUs (Intel Xeon).", "r²SCAN relaxation in our DFT code (159 atoms): 399 s on 60 vCPUs (AMD EPYC).", "r²SCAN single point in our DFT code (159 atoms): 88 s on 60 vCPUs (AMD EPYC)."]}